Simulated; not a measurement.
{"material": "amorphous Zr₀.₉Al₀.₁O₁.₁₉N₀.₅₁ on GaN", "family": "amorphous insulators on GaN and silicon carbide", "design": {"channel": "GaN", "host": "Zr", "guest": "Al", "share": 0.1, "nitrogen": 0.3}, "what": "one periodic stack of amorphous Zr₀.₉Al₀.₁O₁.₁₉N₀.₅₁ and GaN(0001), with two interfaces", "formula": "Al4Ga120Zr36H18N142O54", "method": "Quenched from the melt with the learned potential PET-MAD, and partly relaxed in r²SCAN with the channel's inner planes held. The barriers use this stack's line-up, HSE06 edges for the channel, and dielectric-dependent PBE0 edges for the vibrating glass. The channel is two mirrored halves, whose backs are capped with hydrogen and face each other across a gap.", "check_against_measurements": {"summary": "Barriers for holes were compared with 18 photoemission values from three groups, mostly of simple oxides on GaN. A change of insulator within one group's values was 0.63 eV off, against 1.03 eV for predicting no change, but among the metal oxides alone it was hardly better than predicting no change. Barriers for electrons failed the same check (1.6 eV off, no better than no change), and oxynitrides, the interface's own dipole and the other properties are unchecked.", "properties": {"barrier for holes": {"bar": "missed, with an error in a change of 0.63 eV, where 0.5 was allowed and predicting no change gives 1.03", "least_change_taken_as_resolved": "0.65 eV"}}, "failed": {"barrier for electrons": "an error in a change of 1.63 eV, against a bar of 0.50 and 1.60 for predicting no change"}}, "known_limit": "Against 12 measured cases on GaN and SiC, ten of this method's conduction edges were within about 0.8 eV, as often high as low. MgO's was about 3 eV too low, and that of an oxide of Al and Ti 1.5 eV too high. So a change in the barrier for electrons between insulators was no better than predicting none.", "caveats": ["By our own rule, a cell is partly crystallised if its cations' strongest Bragg peak is over half a perfect crystal's. Glassy ones have 0.15 to 0.4 of it, and some lie between.", "The hybrid's gaps of these glasses can miss those of real films by about 2 eV either way. Silica's is 9.9 eV against a measured 8.9 (Afanas'ev and Stesmans, 2000), and MgO's barriers on GaN are 2.3 eV for holes and 0.1 for electrons, against a measured 1.2 and 2.8 (Supardan and colleagues, 2019)."], "against_photoemission": "This very pair wasn't compared. In the check's ZrO₂ on GaN, the insulator's conduction edge over the channel's valence edge is 0.32 eV below one group's measured value, and the barrier for holes is 0.75 eV above one group's measured value. Nitrogen moves the valence edge, and this design may miss by another amount.", "quench_ps": 13.8, "partly_crystallised": false, "strongest_bragg_peak_of_the_cations": 0.225, "barriers_ev": {"electrons": 1.218, "holes": -0.548}, "r2scan_gap_at_one_k_point_ev": 1.116, "largest_force_left_ev_angstrom": 0.392, "structure_from_learned_potential": {"lattice_angstrom": [[9.567, 5.524, 0.0], [-9.567, 5.524, 0.0], [0.0, 0.0, 45.09]], "sites_fractional": [["Ga", 0.9952, 0.503, 0.6229], ["Ga", 0.1709, 0.8387, 0.6247], ["Ga", 0.0022, 0.007, 0.6218], ["Ga", 0.17, 0.3374, 0.6218], ["Ga", 0.3375, 0.6708, 0.6212], ["Ga", 0.3323, 0.17, 0.6232], ["Ga", 0.5031, 0.5019, 0.6193], ["Ga", 0.6666, 0.8374, 0.622], ["Ga", 0.5027, 0.0031, 0.621], ["Ga", 0.6622, 0.3329, 0.6254], ["Ga", 0.8358, 0.6671, 0.6221], ["Ga", 0.8394, 0.1757, 0.6232], ["N", 0.1663, 0.6705, 0.6092], ["N", 0.3343, 0.0033, 0.6091], ["N", 0.1681, 0.1695, 0.6077], ["N", 0.336, 0.5034, 0.607], ["N", 0.5018, 0.8365, 0.6069], ["N", 0.4991, 0.3321, 0.6079], ["N", 0.6717, 0.6724, 0.6079], ["N", 0.8345, 0.0055, 0.6084], ["N", 0.6694, 0.1708, 0.6086], ["N", 0.8287, 0.4992, 0.6083], ["N", 0.0039, 0.8378, 0.6094], ["N", 0.0027, 0.34, 0.6077], ["Ga", 0.1662, 0.6671, 0.5653], ["Ga", 0.333, 0.0002, 0.5651], ["Ga", 0.1672, 0.1672, 0.5646], ["Ga", 0.3332, 0.5001, 0.5641], ["Ga", 0.5004, 0.8337, 0.5641], ["Ga", 0.5003, 0.3323, 0.5647], ["Ga", 0.6679, 0.6679, 0.5644], ["Ga", 0.8335, 0.0012, 0.5649], ["Ga", 0.6676, 0.1679, 0.5652], ["Ga", 0.8323, 0.4992, 0.565], ["Ga", 0.001, 0.834, 0.5652], ["Ga", 0.0001, 0.3341, 0.5648], ["N", 0.0, 0.5, 0.5505], ["N", 0.1667, 0.8333, 0.5505], ["N", 0.0, 0.0, 0.5505], ["N", 0.1667, 0.3333, 0.5505], ["N", 0.3333, 0.6667, 0.5505], ["N", 0.3333, 0.1667, 0.5505], ["N", 0.5, 0.5, 0.5505], ["N", 0.6667, 0.8333, 0.5505], ["N", 0.5, 0.0, 0.5505], ["N", 0.6667, 0.3333, 0.5505], ["N", 0.8333, 0.6667, 0.5505], ["N", 0.8333, 0.1667, 0.5505], ["Ga", 0.0, 0.5, 0.5071], ["Ga", 0.1667, 0.8333, 0.5071], ["Ga", 0.0, 0.0, 0.5071], ["Ga", 0.1667, 0.3333, 0.5071], ["Ga", 0.3333, 0.6667, 0.5071], ["Ga", 0.3333, 0.1667, 0.5071], ["Ga", 0.5, 0.5, 0.5071], ["Ga", 0.6667, 0.8333, 0.5071], ["Ga", 0.5, 0.0, 0.5071], ["Ga", 0.6667, 0.3333, 0.5071], ["Ga", 0.8333, 0.6667, 0.5071], ["Ga", 0.8333, 0.1667, 0.5071], ["N", 0.1667, 0.6667, 0.4929], ["N", 0.3333, 1.0, 0.4929], ["N", 0.1667, 0.1667, 0.4929], ["N", 0.3333, 0.5, 0.4929], ["N", 0.5, 0.8333, 0.4929], ["N", 0.5, 0.3333, 0.4929], ["N", 0.6667, 0.6667, 0.4929], ["N", 0.8333, 1.0, 0.4929], ["N", 0.6667, 0.1667, 0.4929], ["N", 0.8333, 0.5, 0.4929], ["N", 0.0, 0.8333, 0.4929], ["N", 1.0, 0.3333, 0.4929], ["Ga", 0.1667, 0.6667, 0.4495], ["Ga", 0.3333, 1.0, 0.4495], ["Ga", 0.1667, 0.1667, 0.4495], ["Ga", 0.3333, 0.5, 0.4495], ["Ga", 0.5, 0.8333, 0.4495], ["Ga", 0.5, 0.3333, 0.4495], ["Ga", 0.6667, 0.6667, 0.4495], ["Ga", 0.8333, 1.0, 0.4495], ["Ga", 0.6667, 0.1667, 0.4495], ["Ga", 0.8333, 0.5, 0.4495], ["Ga", 0.0, 0.8333, 0.4495], ["Ga", 1.0, 0.3333, 0.4495], ["N", 0.0, 0.5, 0.4353], ["N", 0.1667, 0.8333, 0.4353], ["N", 0.0, 0.0, 0.4353], ["N", 0.1667, 0.3333, 0.4353], ["N", 0.3333, 0.6667, 0.4353], ["N", 0.3333, 0.1667, 0.4353], ["N", 0.5, 0.5, 0.4353], ["N", 0.6667, 0.8333, 0.4353], ["N", 0.5, 0.0, 0.4353], ["N", 0.6667, 0.3333, 0.4353], ["N", 0.8333, 0.6667, 0.4353], ["N", 0.8333, 0.1667, 0.4353], ["Ga", 0.0, 0.5, 0.3919], ["Ga", 0.1667, 0.8333, 0.3919], ["Ga", 0.0, 0.0, 0.3919], ["Ga", 0.1667, 0.3333, 0.3919], ["Ga", 0.3333, 0.6667, 0.3919], ["Ga", 0.3333, 0.1667, 0.3919], ["Ga", 0.5, 0.5, 0.3919], ["Ga", 0.6667, 0.8333, 0.3919], ["Ga", 0.5, 0.0, 0.3919], ["Ga", 0.6667, 0.3333, 0.3919], ["Ga", 0.8333, 0.6667, 0.3919], ["Ga", 0.8333, 0.1667, 0.3919], ["N", 0.1667, 0.6667, 0.3777], ["N", 0.3333, 1.0, 0.3777], ["N", 0.1667, 0.1667, 0.3777], ["N", 0.3333, 0.5, 0.3777], ["N", 0.5, 0.8333, 0.3777], ["N", 0.5, 0.3333, 0.3777], ["N", 0.6667, 0.6667, 0.3777], ["N", 0.8333, 1.0, 0.3777], ["N", 0.6667, 0.1667, 0.3777], ["N", 0.8333, 0.5, 0.3777], ["N", 0.0, 0.8333, 0.3777], ["N", 1.0, 0.3333, 0.3777], ["H", 0.3333, 1.0, 0.355], ["H", 0.1667, 0.1667, 0.355], ["H", 0.3333, 0.5, 0.355], ["H", 0.5, 0.8333, 0.355], ["H", 0.6667, 0.6667, 0.355], ["H", 0.6667, 0.1667, 0.355], ["H", 0.8333, 0.5, 0.355], ["H", 0.0, 0.8333, 0.355], ["H", 1.0, 0.3333, 0.355], ["Ga", 0.0013, 0.4977, 0.007], ["Ga", 0.168, 0.8332, 0.9972], ["Ga", 0.0019, 0.0007, 0.9982], ["Ga", 0.1666, 0.3333, 0.9981], ["Ga", 0.3371, 0.6611, 0.9981], ["Ga", 0.3353, 0.1687, 0.0018], ["Ga", 0.4985, 0.4931, 0.9969], ["Ga", 0.67, 0.8335, 0.9993], ["Ga", 0.4995, 0.9984, 0.0078], ["Ga", 0.6649, 0.3294, 0.0015], ["Ga", 0.8329, 0.6671, 0.0073], ["Ga", 0.83, 0.1612, 0.9989], ["N", 0.17, 0.6663, 0.0129], ["N", 0.3314, 0.9973, 0.0149], ["N", 0.1655, 0.167, 0.0137], ["N", 0.3353, 0.4974, 0.0133], ["N", 0.5003, 0.8299, 0.0138], ["N", 0.5015, 0.3341, 0.0154], ["N", 0.663, 0.6623, 0.0136], ["N", 0.8366, 0.9999, 0.0141], ["N", 0.6678, 0.1629, 0.0158], ["N", 0.8352, 0.5005, 0.0152], ["N", 0.0024, 0.8335, 0.0136], ["N", 0.9959, 0.3284, 0.0141], ["Ga", 0.1693, 0.6688, 0.0577], ["Ga", 0.332, 0.0002, 0.0586], ["Ga", 0.1661, 0.167, 0.0572], ["Ga", 0.3338, 0.4991, 0.0568], ["Ga", 0.5001, 0.8313, 0.0581], ["Ga", 0.4998, 0.3342, 0.0579], ["Ga", 0.6637, 0.6654, 0.0579], ["Ga", 0.8343, 0.0002, 0.0572], ["Ga", 0.6685, 0.1673, 0.0589], ["Ga", 0.8326, 0.499, 0.0595], ["Ga", 0.0022, 0.8358, 0.0579], ["Ga", 0.9998, 0.3306, 0.0581], ["N", 0.0, 0.5, 0.0718], ["N", 0.1667, 0.8333, 0.0718], ["N", 0.0, 0.0, 0.0718], ["N", 0.1667, 0.3333, 0.0718], ["N", 0.3333, 0.6667, 0.0718], ["N", 0.3333, 0.1667, 0.0718], ["N", 0.5, 0.5, 0.0718], ["N", 0.6667, 0.8333, 0.0718], ["N", 0.5, 0.0, 0.0718], ["N", 0.6667, 0.3333, 0.0718], ["N", 0.8333, 0.6667, 0.0718], ["N", 0.8333, 0.1667, 0.0718], ["Ga", 0.0, 0.5, 0.1152], ["Ga", 0.1667, 0.8333, 0.1152], ["Ga", 0.0, 0.0, 0.1152], ["Ga", 0.1667, 0.3333, 0.1152], ["Ga", 0.3333, 0.6667, 0.1152], ["Ga", 0.3333, 0.1667, 0.1152], ["Ga", 0.5, 0.5, 0.1152], ["Ga", 0.6667, 0.8333, 0.1152], ["Ga", 0.5, 0.0, 0.1152], ["Ga", 0.6667, 0.3333, 0.1152], ["Ga", 0.8333, 0.6667, 0.1152], ["Ga", 0.8333, 0.1667, 0.1152], ["N", 0.1667, 0.6667, 0.1294], ["N", 0.3333, 1.0, 0.1294], ["N", 0.1667, 0.1667, 0.1294], ["N", 0.3333, 0.5, 0.1294], ["N", 0.5, 0.8333, 0.1294], ["N", 0.5, 0.3333, 0.1294], ["N", 0.6667, 0.6667, 0.1294], ["N", 0.8333, 1.0, 0.1294], ["N", 0.6667, 0.1667, 0.1294], ["N", 0.8333, 0.5, 0.1294], ["N", 0.0, 0.8333, 0.1294], ["N", 1.0, 0.3333, 0.1294], ["Ga", 0.1667, 0.6667, 0.1728], ["Ga", 0.3333, 1.0, 0.1728], ["Ga", 0.1667, 0.1667, 0.1728], ["Ga", 0.3333, 0.5, 0.1728], ["Ga", 0.5, 0.8333, 0.1728], ["Ga", 0.5, 0.3333, 0.1728], ["Ga", 0.6667, 0.6667, 0.1728], ["Ga", 0.8333, 1.0, 0.1728], ["Ga", 0.6667, 0.1667, 0.1728], ["Ga", 0.8333, 0.5, 0.1728], ["Ga", 0.0, 0.8333, 0.1728], ["Ga", 1.0, 0.3333, 0.1728], ["N", 0.0, 0.5, 0.187], ["N", 0.1667, 0.8333, 0.187], ["N", 0.0, 0.0, 0.187], ["N", 0.1667, 0.3333, 0.187], ["N", 0.3333, 0.6667, 0.187], ["N", 0.3333, 0.1667, 0.187], ["N", 0.5, 0.5, 0.187], ["N", 0.6667, 0.8333, 0.187], ["N", 0.5, 0.0, 0.187], ["N", 0.6667, 0.3333, 0.187], ["N", 0.8333, 0.6667, 0.187], ["N", 0.8333, 0.1667, 0.187], ["Ga", 0.0, 0.5, 0.2304], ["Ga", 0.1667, 0.8333, 0.2304], ["Ga", 0.0, 0.0, 0.2304], ["Ga", 0.1667, 0.3333, 0.2304], ["Ga", 0.3333, 0.6667, 0.2304], ["Ga", 0.3333, 0.1667, 0.2304], ["Ga", 0.5, 0.5, 0.2304], ["Ga", 0.6667, 0.8333, 0.2304], ["Ga", 0.5, 0.0, 0.2304], ["Ga", 0.6667, 0.3333, 0.2304], ["Ga", 0.8333, 0.6667, 0.2304], ["Ga", 0.8333, 0.1667, 0.2304], ["N", 0.1667, 0.6667, 0.2446], ["N", 0.3333, 1.0, 0.2446], ["N", 0.1667, 0.1667, 0.2446], ["N", 0.3333, 0.5, 0.2446], ["N", 0.5, 0.8333, 0.2446], ["N", 0.5, 0.3333, 0.2446], ["N", 0.6667, 0.6667, 0.2446], ["N", 0.8333, 1.0, 0.2446], ["N", 0.6667, 0.1667, 0.2446], ["N", 0.8333, 0.5, 0.2446], ["N", 0.0, 0.8333, 0.2446], ["N", 1.0, 0.3333, 0.2446], ["H", 0.3333, 1.0, 0.2672], ["H", 0.1667, 0.1667, 0.2672], ["H", 0.3333, 0.5, 0.2672], ["H", 0.5, 0.8333, 0.2672], ["H", 0.6667, 0.6667, 0.2672], ["H", 0.6667, 0.1667, 0.2672], ["H", 0.8333, 0.5, 0.2672], ["H", 0.0, 0.8333, 0.2672], ["H", 1.0, 0.3333, 0.2672], ["Zr", 0.6876, 0.0205, 0.6847], ["Zr", 0.3435, 0.5169, 0.7484], ["Zr", 0.3816, 0.2899, 0.8729], ["O", 0.398, 0.4558, 0.7111], ["Zr", 0.5185, 0.3042, 0.9348], ["O", 0.8352, 0.9939, 0.7152], ["Zr", 0.6021, 0.199, 0.7369], ["Zr", 0.9265, 0.7924, 0.8728], ["Zr", 0.5009, 0.3433, 0.6893], ["O", 0.8382, 0.7422, 0.829], ["O", 0.1908, 0.6166, 0.8995], ["O", 0.3139, 0.9031, 0.7948], ["O", 0.9976, 0.0143, 0.6639], ["O", 0.8915, 0.9725, 0.8548], ["O", 0.086, 0.7824, 0.8418], ["N", 0.2792, 0.3866, 0.8964], ["Zr", 0.0079, 0.681, 0.6977], ["O", 0.639, 0.0351, 0.8455], ["O", 0.693, 0.9983, 0.9026], ["O", 0.8132, 0.1494, 0.9577], ["O", 0.4329, 0.9327, 0.9179], ["O", 0.8634, 0.6842, 0.6641], ["O", 0.3278, 0.1743, 0.665], ["N", 0.9805, 0.5057, 0.6664], ["Zr", 0.685, 0.5892, 0.7561], ["O", 0.0361, 0.5332, 0.8288], ["Zr", 0.5579, 0.3034, 0.812], ["O", 0.6209, 0.8018, 0.8244], ["Zr", 0.6795, 0.8717, 0.8696], ["O", 0.5175, 0.4292, 0.8389], ["O", 0.7361, 0.012, 0.785], ["O", 0.9322, 0.5682, 0.7342], ["O", 0.4996, 0.4757, 0.9563], ["Zr", 0.3684, 0.8403, 0.692], ["Zr", 0.2924, 0.7778, 0.7565], ["O", 0.9979, 0.3389, 0.8737], ["Zr", 0.0391, 0.1821, 0.8619], ["O", 0.6948, 0.8446, 0.9601], ["Zr", 0.2176, 0.0269, 0.6986], ["N", 0.6739, 0.3212, 0.9619], ["O", 0.1476, 0.3594, 0.9593], ["Al", 0.9698, 0.4303, 0.7419], ["N", 0.3542, 0.8929, 0.8549], ["Al", 0.9593, 0.9645, 0.7399], ["N", 0.3477, 0.6742, 0.6635], ["N", 0.3235, 0.6581, 0.826], ["O", 0.2745, 0.9061, 0.7249], ["Al", 0.82, 0.3425, 0.6802], ["O", 0.3531, 0.669, 0.9573], ["O", 0.4195, 0.1628, 0.7163], ["Zr", 0.2526, 0.985, 0.8281], ["Al", 0.7703, 0.2674, 0.9387], ["Zr", 0.475, 0.8788, 0.8189], ["N", 0.8018, 0.8132, 0.7646], ["Zr", 0.0977, 0.3662, 0.918], ["O", 0.0124, 0.0023, 0.957], ["Zr", 0.4676, 0.5881, 0.8304], ["O", 0.1248, 0.1217, 0.719], ["N", 0.6643, 0.8377, 0.6649], ["N", 0.6565, 0.3292, 0.6678], ["N", 0.5154, 0.6713, 0.876], ["N", 0.5811, 0.0054, 0.723], ["Zr", 0.6353, 0.8562, 0.7481], ["O", 0.2609, 0.3937, 0.826], ["Zr", 0.03, 0.1963, 0.6911], ["Zr", 0.8395, 0.8318, 0.6842], ["O", 0.5462, 0.4426, 0.901], ["Zr", 0.1337, 0.4542, 0.8032], ["O", 0.0071, 0.0726, 0.7709], ["Zr", 0.4999, 0.6436, 0.6866], ["O", 0.0035, 0.1533, 0.9091], ["O", 0.354, 0.1854, 0.7978], ["N", 0.3719, 0.1482, 0.9043], ["Zr", 0.1743, 0.1958, 0.7984], ["O", 0.6164, 0.4062, 0.73], ["N", 0.1812, 0.8475, 0.9562], ["O", 0.756, 0.3372, 0.8344], ["O", 0.9248, 0.3542, 0.7782], ["O", 0.3408, 0.1708, 0.9615], ["N", 0.9831, 0.2036, 0.8193], ["O", 0.4762, 0.8229, 0.7756], ["O", 0.066, 0.3759, 0.7166], ["Zr", 0.1995, 0.6868, 0.8563], ["N", 0.1625, 0.3349, 0.6634], ["Zr", 0.8407, 0.3854, 0.8796], ["O", 0.1789, 0.6642, 0.709], ["Zr", 0.5114, 0.0661, 0.8836], ["O", 0.1909, 0.8558, 0.6678], ["N", 0.5141, 0.5787, 0.7751], ["Zr", 0.1877, 0.0146, 0.9332], ["O", 0.7212, 0.4952, 0.7929], ["O", 0.5064, 0.9874, 0.6624], ["N", 0.9955, 0.852, 0.7142], ["O", 0.079, 0.9756, 0.81], ["O", 0.6738, 0.7009, 0.715], ["Zr", 0.2783, 0.7626, 0.9318], ["Zr", 0.8266, 0.9827, 0.9316], ["O", 0.9322, 0.4027, 0.9248], ["Zr", 0.158, 0.5078, 0.68], ["N", 0.4301, 0.7236, 0.7233], ["Zr", 0.8785, 0.5808, 0.8257], ["O", 0.5194, 0.5025, 0.6602], ["O", 0.202, 0.3472, 0.7705], ["N", 0.8483, 0.1952, 0.6666], ["N", 0.1829, 0.5743, 0.7653], ["O", 0.6164, 0.1936, 0.7816], ["N", 0.8675, 0.5798, 0.8717], ["N", 0.6678, 0.2503, 0.9039], ["O", 0.461, 0.1653, 0.847], ["Zr", 0.8683, 0.9254, 0.8035], ["O", 0.8022, 0.3024, 0.72], ["Zr", 0.4546, 0.55, 0.9134], ["Zr", 0.8011, 0.1958, 0.8056], ["O", 0.0942, 0.9018, 0.8972], ["O", 0.1999, 0.149, 0.8505], ["O", 0.7978, 0.8247, 0.9017]]}, "structure_after_r2scan": {"lattice_angstrom": [[9.567, 5.524, 0.0], [-9.567, 5.524, 0.0], [0.0, 0.0, 45.09]], "sites_fractional": [["Ga", 0.9926, 0.501, 0.6233], ["Ga", 0.1687, 0.8378, 0.6248], ["Ga", 0.0014, 0.0063, 0.6217], ["Ga", 0.1664, 0.3366, 0.6216], ["Ga", 0.3352, 0.6708, 0.6216], ["Ga", 0.3301, 0.1688, 0.6229], ["Ga", 0.5009, 0.5013, 0.6189], ["Ga", 0.6643, 0.837, 0.6221], ["Ga", 0.501, 0.0021, 0.6217], ["Ga", 0.6603, 0.3321, 0.6248], ["Ga", 0.8347, 0.6666, 0.6214], ["Ga", 0.8362, 0.1736, 0.6234], ["N", 0.1636, 0.6694, 0.6093], ["N", 0.3329, 0.0024, 0.6091], ["N", 0.1667, 0.1695, 0.6075], ["N", 0.334, 0.5032, 0.607], ["N", 0.4996, 0.8361, 0.6068], ["N", 0.497, 0.3314, 0.6076], ["N", 0.6702, 0.6718, 0.6077], ["N", 0.8334, 0.0044, 0.6083], ["N", 0.6668, 0.1692, 0.6084], ["N", 0.8275, 0.4985, 0.608], ["N", 0.003, 0.8377, 0.609], ["N", 0.9992, 0.3386, 0.6075], ["Ga", 0.1658, 0.667, 0.5656], ["Ga", 0.3331, 0.0001, 0.5654], ["Ga", 0.1671, 0.1673, 0.5646], ["Ga", 0.3328, 0.5003, 0.5643], ["Ga", 0.5001, 0.8337, 0.5643], ["Ga", 0.5001, 0.3322, 0.5647], ["Ga", 0.6679, 0.6681, 0.5645], ["Ga", 0.8333, 0.0011, 0.5651], ["Ga", 0.6672, 0.1674, 0.5654], ["Ga", 0.8324, 0.499, 0.565], ["Ga", 0.0012, 0.8342, 0.5653], ["Ga", 0.9995, 0.334, 0.5649], ["N", 0.0, 0.5, 0.5505], ["N", 0.1667, 0.8333, 0.5505], ["N", 0.0, 0.0, 0.5505], ["N", 0.1667, 0.3333, 0.5505], ["N", 0.3333, 0.6667, 0.5505], ["N", 0.3333, 0.1667, 0.5505], ["N", 0.5, 0.5, 0.5505], ["N", 0.6667, 0.8333, 0.5505], ["N", 0.5, 0.0, 0.5505], ["N", 0.6667, 0.3333, 0.5505], ["N", 0.8333, 0.6667, 0.5505], ["N", 0.8333, 0.1667, 0.5505], ["Ga", 0.0, 0.5, 0.5071], ["Ga", 0.1667, 0.8333, 0.5071], ["Ga", 0.0, 0.0, 0.5071], ["Ga", 0.1667, 0.3333, 0.5071], ["Ga", 0.3333, 0.6667, 0.5071], ["Ga", 0.3333, 0.1667, 0.5071], ["Ga", 0.5, 0.5, 0.5071], ["Ga", 0.6667, 0.8333, 0.5071], ["Ga", 0.5, 0.0, 0.5071], ["Ga", 0.6667, 0.3333, 0.5071], ["Ga", 0.8333, 0.6667, 0.5071], ["Ga", 0.8333, 0.1667, 0.5071], ["N", 0.1667, 0.6667, 0.4929], ["N", 0.3333, 1.0, 0.4929], ["N", 0.1667, 0.1667, 0.4929], ["N", 0.3333, 0.5, 0.4929], ["N", 0.5, 0.8333, 0.4929], ["N", 0.5, 0.3333, 0.4929], ["N", 0.6667, 0.6667, 0.4929], ["N", 0.8333, 1.0, 0.4929], ["N", 0.6667, 0.1667, 0.4929], ["N", 0.8333, 0.5, 0.4929], ["N", 0.0, 0.8333, 0.4929], ["N", 1.0, 0.3333, 0.4929], ["Ga", 0.1667, 0.6667, 0.4495], ["Ga", 0.3333, 1.0, 0.4495], ["Ga", 0.1667, 0.1667, 0.4495], ["Ga", 0.3333, 0.5, 0.4495], ["Ga", 0.5, 0.8333, 0.4495], ["Ga", 0.5, 0.3333, 0.4495], ["Ga", 0.6667, 0.6667, 0.4495], ["Ga", 0.8333, 1.0, 0.4495], ["Ga", 0.6667, 0.1667, 0.4495], ["Ga", 0.8333, 0.5, 0.4495], ["Ga", 0.0, 0.8333, 0.4495], ["Ga", 1.0, 0.3333, 0.4495], ["N", 0.0, 0.5, 0.4353], ["N", 0.1667, 0.8333, 0.4353], ["N", 0.0, 0.0, 0.4353], ["N", 0.1667, 0.3333, 0.4353], ["N", 0.3333, 0.6667, 0.4353], ["N", 0.3333, 0.1667, 0.4353], ["N", 0.5, 0.5, 0.4353], ["N", 0.6667, 0.8333, 0.4353], ["N", 0.5, 0.0, 0.4353], ["N", 0.6667, 0.3333, 0.4353], ["N", 0.8333, 0.6667, 0.4353], ["N", 0.8333, 0.1667, 0.4353], ["Ga", 0.0, 0.5, 0.3919], ["Ga", 0.1667, 0.8333, 0.3919], ["Ga", 0.0, 0.0, 0.3919], ["Ga", 0.1667, 0.3333, 0.3919], ["Ga", 0.3333, 0.6667, 0.3919], ["Ga", 0.3333, 0.1667, 0.3919], ["Ga", 0.5, 0.5, 0.3919], ["Ga", 0.6667, 0.8333, 0.3919], ["Ga", 0.5, 0.0, 0.3919], ["Ga", 0.6667, 0.3333, 0.3919], ["Ga", 0.8333, 0.6667, 0.3919], ["Ga", 0.8333, 0.1667, 0.3919], ["N", 0.1667, 0.6667, 0.3777], ["N", 0.3333, 1.0, 0.3777], ["N", 0.1667, 0.1667, 0.3777], ["N", 0.3333, 0.5, 0.3777], ["N", 0.5, 0.8333, 0.3777], ["N", 0.5, 0.3333, 0.3777], ["N", 0.6667, 0.6667, 0.3777], ["N", 0.8333, 1.0, 0.3777], ["N", 0.6667, 0.1667, 0.3777], ["N", 0.8333, 0.5, 0.3777], ["N", 0.0, 0.8333, 0.3777], ["N", 1.0, 0.3333, 0.3777], ["H", 0.3333, 1.0, 0.355], ["H", 0.1667, 0.1667, 0.355], ["H", 0.3333, 0.5, 0.355], ["H", 0.5, 0.8333, 0.355], ["H", 0.6667, 0.6667, 0.355], ["H", 0.6667, 0.1667, 0.355], ["H", 0.8333, 0.5, 0.355], ["H", 0.0, 0.8333, 0.355], ["H", 1.0, 0.3333, 0.355], ["Ga", 0.0021, 0.4973, 0.0055], ["Ga", 0.1711, 0.8309, 0.997], ["Ga", 0.0032, 0.0005, 0.9981], ["Ga", 0.168, 0.3349, 0.9959], ["Ga", 0.3396, 0.661, 0.9973], ["Ga", 0.3342, 0.1674, 0.0013], ["Ga", 0.4991, 0.4908, 0.9982], ["Ga", 0.671, 0.8328, 0.9991], ["Ga", 0.5025, 0.0036, 0.0051], ["Ga", 0.6624, 0.3227, 0.0], ["Ga", 0.8336, 0.6676, 0.0062], ["Ga", 0.8293, 0.1592, 0.9991], ["N", 0.1717, 0.6638, 0.0131], ["N", 0.3328, 0.9974, 0.0148], ["N", 0.1657, 0.1691, 0.0134], ["N", 0.335, 0.4967, 0.0133], ["N", 0.5012, 0.8324, 0.0128], ["N", 0.5019, 0.3309, 0.0157], ["N", 0.6638, 0.6613, 0.0142], ["N", 0.8379, 0.9983, 0.0144], ["N", 0.6708, 0.1621, 0.0169], ["N", 0.8335, 0.4981, 0.0136], ["N", 0.0043, 0.8327, 0.0135], ["N", 0.9978, 0.3285, 0.0132], ["Ga", 0.1694, 0.6682, 0.0573], ["Ga", 0.3329, 0.0003, 0.058], ["Ga", 0.1661, 0.1678, 0.0566], ["Ga", 0.3331, 0.4987, 0.0564], ["Ga", 0.5001, 0.8322, 0.0572], ["Ga", 0.4998, 0.3334, 0.0578], ["Ga", 0.664, 0.6655, 0.0578], ["Ga", 0.8344, 0.0002, 0.0571], ["Ga", 0.6679, 0.1666, 0.0589], ["Ga", 0.8322, 0.4986, 0.0585], ["Ga", 0.0024, 0.8358, 0.0575], ["Ga", 0.0001, 0.3305, 0.0574], ["N", 0.0, 0.5, 0.0718], ["N", 0.1667, 0.8333, 0.0718], ["N", 0.0, 0.0, 0.0718], ["N", 0.1667, 0.3333, 0.0718], ["N", 0.3333, 0.6667, 0.0718], ["N", 0.3333, 0.1667, 0.0718], ["N", 0.5, 0.5, 0.0718], ["N", 0.6667, 0.8333, 0.0718], ["N", 0.5, 0.0, 0.0718], ["N", 0.6667, 0.3333, 0.0718], ["N", 0.8333, 0.6667, 0.0718], ["N", 0.8333, 0.1667, 0.0718], ["Ga", 0.0, 0.5, 0.1152], ["Ga", 0.1667, 0.8333, 0.1152], ["Ga", 0.0, 0.0, 0.1152], ["Ga", 0.1667, 0.3333, 0.1152], ["Ga", 0.3333, 0.6667, 0.1152], ["Ga", 0.3333, 0.1667, 0.1152], ["Ga", 0.5, 0.5, 0.1152], ["Ga", 0.6667, 0.8333, 0.1152], ["Ga", 0.5, 0.0, 0.1152], ["Ga", 0.6667, 0.3333, 0.1152], ["Ga", 0.8333, 0.6667, 0.1152], ["Ga", 0.8333, 0.1667, 0.1152], ["N", 0.1667, 0.6667, 0.1294], ["N", 0.3333, 1.0, 0.1294], ["N", 0.1667, 0.1667, 0.1294], ["N", 0.3333, 0.5, 0.1294], ["N", 0.5, 0.8333, 0.1294], ["N", 0.5, 0.3333, 0.1294], ["N", 0.6667, 0.6667, 0.1294], ["N", 0.8333, 1.0, 0.1294], ["N", 0.6667, 0.1667, 0.1294], ["N", 0.8333, 0.5, 0.1294], ["N", 0.0, 0.8333, 0.1294], ["N", 1.0, 0.3333, 0.1294], ["Ga", 0.1667, 0.6667, 0.1728], ["Ga", 0.3333, 1.0, 0.1728], ["Ga", 0.1667, 0.1667, 0.1728], ["Ga", 0.3333, 0.5, 0.1728], ["Ga", 0.5, 0.8333, 0.1728], ["Ga", 0.5, 0.3333, 0.1728], ["Ga", 0.6667, 0.6667, 0.1728], ["Ga", 0.8333, 1.0, 0.1728], ["Ga", 0.6667, 0.1667, 0.1728], ["Ga", 0.8333, 0.5, 0.1728], ["Ga", 0.0, 0.8333, 0.1728], ["Ga", 1.0, 0.3333, 0.1728], ["N", 0.0, 0.5, 0.187], ["N", 0.1667, 0.8333, 0.187], ["N", 0.0, 0.0, 0.187], ["N", 0.1667, 0.3333, 0.187], ["N", 0.3333, 0.6667, 0.187], ["N", 0.3333, 0.1667, 0.187], ["N", 0.5, 0.5, 0.187], ["N", 0.6667, 0.8333, 0.187], ["N", 0.5, 0.0, 0.187], ["N", 0.6667, 0.3333, 0.187], ["N", 0.8333, 0.6667, 0.187], ["N", 0.8333, 0.1667, 0.187], ["Ga", 0.0, 0.5, 0.2304], ["Ga", 0.1667, 0.8333, 0.2304], ["Ga", 0.0, 0.0, 0.2304], ["Ga", 0.1667, 0.3333, 0.2304], ["Ga", 0.3333, 0.6667, 0.2304], ["Ga", 0.3333, 0.1667, 0.2304], ["Ga", 0.5, 0.5, 0.2304], ["Ga", 0.6667, 0.8333, 0.2304], ["Ga", 0.5, 0.0, 0.2304], ["Ga", 0.6667, 0.3333, 0.2304], ["Ga", 0.8333, 0.6667, 0.2304], ["Ga", 0.8333, 0.1667, 0.2304], ["N", 0.1667, 0.6667, 0.2446], ["N", 0.3333, 1.0, 0.2446], ["N", 0.1667, 0.1667, 0.2446], ["N", 0.3333, 0.5, 0.2446], ["N", 0.5, 0.8333, 0.2446], ["N", 0.5, 0.3333, 0.2446], ["N", 0.6667, 0.6667, 0.2446], ["N", 0.8333, 1.0, 0.2446], ["N", 0.6667, 0.1667, 0.2446], ["N", 0.8333, 0.5, 0.2446], ["N", 0.0, 0.8333, 0.2446], ["N", 1.0, 0.3333, 0.2446], ["H", 0.3333, 1.0, 0.2672], ["H", 0.1667, 0.1667, 0.2672], ["H", 0.3333, 0.5, 0.2672], ["H", 0.5, 0.8333, 0.2672], ["H", 0.6667, 0.6667, 0.2672], ["H", 0.6667, 0.1667, 0.2672], ["H", 0.8333, 0.5, 0.2672], ["H", 0.0, 0.8333, 0.2672], ["H", 1.0, 0.3333, 0.2672], ["Zr", 0.6823, 0.0155, 0.6868], ["Zr", 0.3246, 0.5091, 0.746], ["Zr", 0.351, 0.2676, 0.8736], ["O", 0.377, 0.4479, 0.7088], ["Zr", 0.4984, 0.2785, 0.9343], ["O", 0.8327, 0.993, 0.7133], ["Zr", 0.5873, 0.1875, 0.7366], ["Zr", 0.9048, 0.7861, 0.8723], ["Zr", 0.495, 0.3396, 0.6884], ["O", 0.8076, 0.7322, 0.8291], ["O", 0.1561, 0.5978, 0.9019], ["O", 0.2775, 0.8781, 0.7961], ["O", 0.9983, 0.0131, 0.6634], ["O", 0.8605, 0.9597, 0.8546], ["O", 0.051, 0.775, 0.8408], ["N", 0.2615, 0.3915, 0.8916], ["Zr", 0.9987, 0.6768, 0.6977], ["O", 0.5942, 0.0016, 0.8488], ["O", 0.7016, 0.0106, 0.9053], ["O", 0.8067, 0.1328, 0.9589], ["O", 0.4302, 0.9268, 0.918], ["O", 0.8613, 0.6841, 0.6628], ["O", 0.3217, 0.172, 0.6643], ["N", 0.9762, 0.5002, 0.6665], ["Zr", 0.6805, 0.5855, 0.7531], ["O", 0.0011, 0.5289, 0.8253], ["Zr", 0.5288, 0.2926, 0.8118], ["O", 0.5544, 0.7495, 0.8338], ["Zr", 0.6551, 0.8659, 0.8732], ["O", 0.4754, 0.4141, 0.8402], ["O", 0.6978, 0.9805, 0.7892], ["O", 0.9142, 0.5575, 0.7332], ["O", 0.4939, 0.4589, 0.9587], ["Zr", 0.3619, 0.8422, 0.6931], ["Zr", 0.2631, 0.7644, 0.7568], ["O", 0.9764, 0.3374, 0.8718], ["Zr", 0.021, 0.1813, 0.8597], ["O", 0.6972, 0.8318, 0.9604], ["Zr", 0.2068, 0.024, 0.6984], ["N", 0.6393, 0.266, 0.9621], ["O", 0.1564, 0.3695, 0.9567], ["Al", 0.9589, 0.424, 0.7427], ["N", 0.3102, 0.8691, 0.8569], ["Al", 0.9436, 0.9579, 0.7395], ["N", 0.3412, 0.6731, 0.6636], ["N", 0.2712, 0.6233, 0.8317], ["O", 0.2591, 0.9012, 0.7254], ["Al", 0.8125, 0.3369, 0.6801], ["O", 0.3581, 0.6564, 0.9564], ["O", 0.4108, 0.1561, 0.7149], ["Zr", 0.2244, 0.9707, 0.8279], ["Al", 0.7366, 0.221, 0.9363], ["Zr", 0.4289, 0.8359, 0.8221], ["N", 0.7902, 0.8082, 0.7638], ["Zr", 0.0746, 0.36, 0.9159], ["O", 0.0109, 0.995, 0.9573], ["Zr", 0.3999, 0.5555, 0.8495], ["O", 0.1176, 0.1196, 0.7192], ["N", 0.6583, 0.8359, 0.6647], ["N", 0.6517, 0.3283, 0.6668], ["N", 0.4867, 0.6749, 0.8898], ["N", 0.5591, 0.9925, 0.7234], ["Zr", 0.6014, 0.8218, 0.7527], ["O", 0.199, 0.3505, 0.8315], ["Zr", 0.021, 0.1916, 0.6909], ["Zr", 0.833, 0.8278, 0.6834], ["O", 0.5097, 0.4181, 0.9032], ["Zr", 0.1032, 0.4422, 0.8036], ["O", 0.9851, 0.0717, 0.7696], ["Zr", 0.4935, 0.6403, 0.6859], ["O", 0.9969, 0.1519, 0.908], ["O", 0.328, 0.1741, 0.7977], ["N", 0.3444, 0.1259, 0.9049], ["Zr", 0.1485, 0.1852, 0.7977], ["O", 0.6042, 0.398, 0.7286], ["N", 0.1845, 0.8292, 0.9563], ["O", 0.7237, 0.3208, 0.835], ["O", 0.8979, 0.3346, 0.7777], ["O", 0.3223, 0.155, 0.9615], ["N", 0.9445, 0.1749, 0.8179], ["O", 0.4378, 0.7959, 0.7785], ["O", 0.0587, 0.3707, 0.7174], ["Zr", 0.1425, 0.6662, 0.8587], ["N", 0.1494, 0.3319, 0.6627], ["Zr", 0.8099, 0.3714, 0.8794], ["O", 0.1679, 0.6622, 0.7095], ["Zr", 0.4777, 0.0475, 0.8819], ["O", 0.185, 0.8543, 0.6676], ["N", 0.5137, 0.5969, 0.7652], ["Zr", 0.1747, 0.9903, 0.933], ["O", 0.6872, 0.4807, 0.7928], ["O", 0.5025, 0.9836, 0.6628], ["N", 0.9853, 0.848, 0.7139], ["O", 0.0566, 0.9669, 0.8081], ["O", 0.6698, 0.6888, 0.712], ["Zr", 0.2818, 0.7503, 0.9303], ["Zr", 0.8275, 0.9756, 0.932], ["O", 0.8961, 0.3678, 0.924], ["Zr", 0.1551, 0.5057, 0.6813], ["N", 0.4118, 0.7118, 0.7229], ["Zr", 0.8416, 0.5696, 0.8251], ["O", 0.512, 0.4997, 0.6596], ["O", 0.1983, 0.3534, 0.774], ["N", 0.8373, 0.1885, 0.6661], ["N", 0.1496, 0.5585, 0.7649], ["O", 0.591, 0.1834, 0.7822], ["N", 0.8472, 0.5699, 0.8719], ["N", 0.6355, 0.233, 0.9031], ["O", 0.4306, 0.1506, 0.8469], ["Zr", 0.8525, 0.922, 0.8035], ["O", 0.7888, 0.2891, 0.7195], ["Zr", 0.4204, 0.5257, 0.9208], ["Zr", 0.7678, 0.1775, 0.8048], ["O", 0.0692, 0.8667, 0.8995], ["O", 0.1669, 0.1173, 0.8539], ["O", 0.7833, 0.8179, 0.9023]]}, "definitions": "The barrier for holes is the channel's valence edge less the insulator's, and that for electrons is the insulator's conduction edge less the channel's. By our own rule, the glass's valence edge passes over one filled level for every 20 anions, which in oxides usually puts it 0.2 to 0.7 eV under the highest, and with nitrogen can put it further. Its conduction edge passes over up to as many empty levels that are spread over fewer than ten atoms.", "run_times": ["r²SCAN and HSE06 on the channel's crystal (4 atoms): 11 s on 16 vCPUs (Intel Xeon).", "melt, quench and vibrations of the glass with PET-MAD, 6 runs (105 atoms): 1,179 to 2,514 s each on 4 vCPUs (AMD EPYC, Intel Xeon).", "r²SCAN relaxation of the glass in the DFT code, 6 runs (105 atoms): 302 to 735 s each on 16 vCPUs (AMD EPYC, Intel Xeon).", "levels of the glass in the DFT code, once with HSE06 and twice with dielectric-dependent PBE0, 6 runs (105 atoms): 229 to 578 s each on 16 vCPUs (AMD EPYC, Intel Xeon).", "melt and quench of the insulator on the channel with PET-MAD, 10 runs (284 atoms): 726 to 1,392 s each on 16 vCPUs (AMD EPYC, Intel Xeon).", "r²SCAN relaxation of the stack in the DFT code, 10 runs (374 atoms): 342 to 961 s each on 16 vCPUs (AMD EPYC, Intel Xeon)."]}